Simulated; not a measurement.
{"formula": "BiCuS2", "space_group": "Pnma", "property": "point defect", "of": {"defect": "interstitial Cu"}, "method": {"name": "r²SCAN+rVV10 supercell at one k-point, searched from several starting structures in PBEsol, corrected for its size, and set against HSE06's band edges", "program": "VASP 6.6.1, with our DFT code for the band edges and the permittivity, and pydefect 0.10.1 for the correction", "known_error": "This sort of defect wasn't checked systematically, but donors' levels deeper than 0.1 eV were 0.4 eV from measured ones on average, and anion vacancies' 0.6 eV; formation energies were 0.5 eV off for Schottky and Frenkel pairs, nearly all in halides, and a like calculation of neutral oxygen vacancies was 0.8 eV off."}, "notes": ["Charges from +3 to −1 were calculated, in a supercell of 64 atoms whose images lie 9.9 Å apart. There, at one mean-value k-point, away from Γ, VASP relaxed ten defect structures with PBEsol, and then, with r²SCAN+rVV10, the best at each charge that the defect held. A relaxation stops, often at its first step in the second functional, once it is predicted to gain under 4 meV more in the first or 8 meV in the second, and that gain is counted. One that runs out of steps may have up to 50 meV left. The size correction (after Kumagai and Oba) uses a static permittivity of 17 to 38 by axis.", "Where Cu has a partly filled d or f shell, its levels are less sure, since r²SCAN misplaces such a shell.", "Only its likeliest places were calculated, so a lower one may have been missed. Only the nearest neighbours are listed, so longer bonds may be left out.", "The remaining notes are on the crystal's structure and ground state.", "r²SCAN+rVV10 puts Cu's and Ag's filled d levels too high, so such a compound's gap is typically 0.6 to 1.1 eV too narrow, and can close.", "With spin–orbit coupling a gap in r²SCAN+rVV10 is usually too narrow, so it needn't be nearer the real one than the gap without."], "structure": {"cell": {"a": 6.18, "b": 3.891, "c": 14.362}, "sites": [["Bi", "4c", 0.2323, 0.25, 0.0623], ["Cu", "4c", 0.2443, 0.25, 0.8285], ["S", "4c", 0.1389, 0.25, 0.4011], ["S", "4c", 0.377, 0.25, 0.6804]], "relaxed_in": "r²SCAN+rVV10", "starting_structure": "a measured one from the Crystallography Open Database"}, "values": {"host_band_gap_eV": 1.3, "stable_charges": [1, 0], "transition_levels": [{"charges": "+1/0", "above_valence_band_eV": 1.28, "below_conduction_band_eV": 0.01, "kind": "shallow donor"}], "formation_energy_with_fermi_level_at_valence_band_top_eV": {"+1": -0.01, "0": 1.27, "-1": 3.02}, "formation_energy_with_fermi_level_in_mid_gap_eV": 0.64, "growth_for_these_energies": {"favours_the_defect": "most", "chemical_potentials_from_elements_at_0_K_eV": {"Cu": 0.0}, "in_equilibrium_with": ["elemental Cu"]}, "opposite_growth": {"chemical_potentials_from_elements_at_0_K_eV": {"Cu": -0.05}, "in_equilibrium_with": ["solid Bi₂S₃ from the Materials Project", "solid Cu₃S₂ (structure by analogy)"], "adds_to_formation_energy_eV": 0.05}}, "ground_state": {"method": "r²SCAN+rVV10", "program": "our DFT code", "energy_above_hull_meV_per_atom": 0, "magnetic_order": "none"}, "notes_on_the_results": {"notes": ["Aligned by the mean electrostatic potential, HSE06's valence-band top lies 0.55 eV below r²SCAN+rVV10's, and its conduction-band bottom 0.03 eV above r²SCAN+rVV10's, whose gap is 0.72 eV with the supercell's settings. These values leave out spin–orbit coupling, which narrows the ground state's gap by 0.17 eV. Unless it is said below, a deep level stays put while those edges move, so its depth changes by that edge's shift.", "The level (+1/0) is shallow: no deeper state of its electron was found by a search that began in PBEsol, and a hydrogen-like model with a calculated band mass of 0.53 free-electron masses binds it by roughly 0.015 eV. No negative state was found to be stable in the gap (though the crossing (+1/−1) lies only 0.22 eV inside the conduction band).", "At a charge of +1, it has 3 S at 2.23 to 2.33 Å and 2 Cu at 2.45 to 2.48 Å.", "At a charge of −1 it or the atoms near it can rearrange, but the best such structure that was found misses being stable by 0.45 eV where it comes nearest: it has 2 S at 2.29 to 2.40 Å, 3 Bi at 2.55 to 2.63 Å and 1 Cu at 2.72 Å.", "With the Fermi level less than 0.01 eV above the valence-band top its energy is below zero, so it would form until it had pushed the Fermi level back."]}, "run_times": {"this_property": ["Our DFT code, r²SCAN single point, 2 runs (16 atoms): 7 s (24 k-points) and 14 s (112 k-points) on 4 vCPUs (AMD EPYC).", "Our DFT code, r²SCAN single point with band energies, 2 runs (16 atoms, 80 k-points): 9 s (bands at 52 k-points) and 12 s (bands at 103 k-points) on 16 vCPUs (AMD EPYC).", "Our DFT code, r²SCAN single point with band energies, 2 runs (16 atoms): 16 s (80 k-points, bands at 22 k-points) and 18 s (64 k-points, bands at 4 k-points) on 4 vCPUs (AMD EPYC).", "Our DFT code, HSE06 single point with band energies (16 atoms, 64 k-points, bands at 5 k-points): 2.5 min on 32 vCPUs (AMD EPYC).", "Our DFT code, r²SCAN DFPT Γ-point phonons, permittivity and Born charges with their ground state (16 atoms, 80 k-points, 288-point k-mesh for the density and further k-points of its own for the field's response): 4.0 min on 16 vCPUs (AMD EPYC).", "pydefect, finite-size charge corrections, 10 runs: 2 to 3 s each on 4 vCPUs, summing to 22 s.", "Its runs, timed or not, include those on the perfect crystal, and any on an element, but not those behind its hull of competing phases."]}}